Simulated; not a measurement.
{"formula": "Mg6In2Ga", "space_group": "P-62m", "property": "plasma frequency and Fermi velocity", "method": {"name": "r²SCAN", "program": "The DFT code and BoltzTraP2 26.3.1", "known_error": "In our tests on 28 metals, its plasma frequencies missed the measured ones by 13% in the median and were mostly too high, most of all in the magnets Fe and FeSn, at 1.7 and 2.6 times the measured."}, "notes": ["BoltzTraP2 interpolated the bands from 266 irreducible k-points. The sums over the Fermi surface are at 300 K, without spin–orbit coupling. The plasma frequency is Drude's, unscreened. All electrons are taken to have one mean free path λ, which isn't calculated. Correlations that make electrons heavier are left out."], "values": {"plasma_frequency_eV": 5.31, "rms_fermi_velocity_1e5_m_per_s": 8.75, "resistivity_times_mean_free_path_1e-16_ohm_m2": 16.6, "lowest_plasma_frequency_eV": 3.96, "highest_plasma_frequency_eV": 7.3, "resistivity_times_mean_free_path_along_best_axis_1e-16_ohm_m2": 10.0, "resistivity_times_mean_free_path_along_worst_axis_1e-16_ohm_m2": 24.8}, "structure": {"cell": {"a": 7.995, "c": 3.532}, "sites": [["Mg", "3f", 0.2674, 0, 0], ["Mg", "3g", 0.6292, 0, 0.5], ["In", "2c", "1/3", "2/3", 0], ["Ga", "1b", 0, 0, 0.5]], "relaxed_in": "r²SCAN", "starting_structure": "a calculated one from the Alexandria database"}, "ground_state": {"method": "r²SCAN", "program": "dft", "energy_above_hull_meV_per_atom": 0, "magnetic_order": "none"}, "notes_on_the_results": {"notes": ["The plasma frequency is 3.96 eV in the ab plane and 7.30 along c, with a root mean square of 5.31. On their own k-mesh, these sums have 0.31 states per eV and atom at the Fermi level.", "The resistivity times λ is 24.8 × 10⁻¹⁶ Ω m² in the ab plane and 10.0 along c, with a harmonic mean of 16.6."]}, "run_times": {"this_property": ["r²SCAN single point with band energies (9 atoms, 275 k-points, bands at 49 k-points): 19 s on 4 vCPUs (AMD EPYC).", "r²SCAN single point with band energies, 4 runs (9 atoms, 275 k-points): from 10 s (bands at 120 k-points) to 18 s (bands at 320 k-points) on 16 vCPUs (AMD EPYC), summing to 54 s.", "BoltzTraP2, band interpolation and Boltzmann transport, 3 runs (9 atoms, 7 bands): from 12 s (49 irreducible k-points) to 14 s (120 irreducible k-points) on 4 vCPUs (AMD EPYC), summing to 39 s.", "Together these used 18 vCPU-minutes."]}}